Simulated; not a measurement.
{"reaction": "Sc(OiPr)3 + H2O → Sc(OH)(OiPr)2 + iPrOH", "what": "Exchange of OiPr in triisopropoxoscandium with H2O, in the gas", "ligands": {"OiPr": "isopropoxo", "OH": "hydroxo"}, "about": "Each species is calculated as one uncharged molecule in vacuum, in its lowest form found, whatever its form in a real solid, liquid or vapour. Molecules are chosen to fill series, and some have never been made.", "series": ["Exchange of OiPr in M(OiPr)3 with H2O, in the gas", "Exchange of X in ScX3 with H2O, in the gas"], "method": {"program": "The DFT code, in Gaussian basis sets, with all electrons and scalar relativity (X2C).", "structures": "Shapes, conformers and spins were searched with the learned potential OrbMol-v2. The lowest few of each spin were then relaxed in PBE0-D3(BJ), which also gave the harmonic vibrations. That used x2c-TZVPPall on C and H, and the energies' basis on other atoms.", "energies": "Single points on those structures, each with a search for lower electronic states, in x2c-TZVPPall (quadruple zeta from K on) with added diffuse functions, and with no counterpoise correction. Open shells are unrestricted, and so is a singlet where that lowers it. Each species has the spin that is lowest in ωB97M-V, which is the main method. ωB97M(2) is a double hybrid.", "CCSD(T)": "On restricted Hartree–Fock orbitals, in x2c-TZVPPall, plus MP2's change on going to x2c-QZVPPall with added diffuse functions. Hf to Hg instead have cc-pwCVTZ-PP and cc-pwCVQZ-PP, with core potentials. The valence is correlated, with any shells just under it, and the rest is frozen. It isn't extrapolated to a complete basis.", "thermal_terms": "An ideal gas at 1 bar, of rigid rotors with PBE0-D3(BJ)'s unscaled harmonic vibrations. The entropy of modes under about 100 cm⁻¹ is damped by Grimme's formula. Only one conformer counts, so entropies and free energies of floppy molecules are rough. All the methods share these terms, and the spin–orbit shift.", "charges_and_bond_orders": "Intrinsic charges and spin populations come from the DFT code's own form of intrinsic atomic orbitals, and bond orders are Wiberg–Mayer indices in similar orbitals.", "spin_orbit_coupling": "Only degenerate radicals' first-order lowering is counted, from their PBE0 orbitals, or for a free atom from the DFT code's built-in PBE atom."}, "check_against_measurements": "This reaction counts as unchecked, as the check had too few cases like it. On 30 measured exchange enthalpies (nearly all the mean, per ligand, of replacing all of a centre's halides, methyls or hydrides with HF or water), ωB97M-V is off by a mean of 5 kJ/mol (11%), and passes the marks that were set beforehand.", "check_of_the_search": "Of 139 random reactions that were searched again, with 2.5 times the effort and other random starts, 0 of 263 species and 2 of 32 saddles came out over 4 kJ/mol lower. The largest fall in a barrier was 41 kJ/mol (13%). The reaction enthalpies moved by a mean of 0.1 kJ/mol (0.04%). That leaves out 1 whose repeat hadn't ended.", "products_less_reactants": {"enthalpy_at_298_K_kJ_per_mol": {"ωB97M-V": 7.2, "PBE0-D3(BJ)": 10.3, "r²SCAN-D4": 9.7, "ωB97M(2)": 10.1, "CCSD(T)": 13.0}, "agreement": "The 5 values agree on its sign. They span 6 kJ/mol, or 80% of ωB97M-V's.", "its_parts_kJ_per_mol": {"ωB97M-V electronic energy": 7.3, "spin–orbit shift": 0.0, "PBE0-D3(BJ) zero-point energy": 3.2, "heating to 298 K": -3.3}, "PBE0-D3(BJ)_entropy_at_298_K_J_per_mol_K": 30, "ωB97M-V_Gibbs_energy_at_1_bar_kJ_per_mol": {"298 K": -2, "500 K": -10, "700 K": -20}, "D3(BJ)_dispersion's_part_of_PBE0's_value_kJ_per_mol": 4.5}, "barrier": {"path": "One step, in the reactant's spin, in which one molecule of the co-reactant binds to the centre, and passes a hydrogen to the leaving ligand's donor atom. No other mechanism was searched, and one may be faster. Any complex of the two reactants isn't calculated here. Where a Lewis acid meets a base such as NH3 or H2O, the barrier from their complex can be higher by 100 kJ/mol or more.", "search": "It's the lowest found in 48 tries with the learned potential OrbMol-v2, refined in PBE0-D3(BJ). Only the potential's own saddle, which lies close by, was followed downhill to both sides.", "check_against_measurements": "This kind of step is unchecked, as the check had no such case. A check on 9 measured activation energies (of β-hydride elimination from alkyls of B, Al and Ga, and of the decay of SiH4, Si2H6 and GeH4) missed its marks, as only 5 gave a saddle in PBE0. With ωB97M-V added for such saddles, 9 of the same cases give one, and ωB97M-V is off by a mean of 10 kJ/mol (6.3%), and most on Si2H6, whose saddle lies under its products. Its changes between like molecules are 83% off, and too few are clear for a verdict.", "notes": ["The saddle lies below the separate reactants, which first bind to each other.", "In enthalpy the saddle lies below the separate products, so parting those takes more than this barrier."], "from_the_separate_reactants_to_the_saddle_without_tunnelling": {"enthalpy_at_298_K_kJ_per_mol": {"ωB97M-V": -74.3, "PBE0-D3(BJ)": -78.4, "r²SCAN-D4": -81.2, "ωB97M(2)": -73.7, "CCSD(T)": -78.4}, "agreement": "The 5 values agree on its sign. They span 7 kJ/mol, or 10% of ωB97M-V's.", "its_parts_kJ_per_mol": {"ωB97M-V electronic energy": -68.3, "spin–orbit shift": 0.0, "PBE0-D3(BJ) zero-point energy": 0.1, "heating to 298 K": -6.1}, "PBE0-D3(BJ)_entropy_at_298_K_J_per_mol_K": -184, "ωB97M-V_Gibbs_energy_at_1_bar_kJ_per_mol": {"298 K": -19, "500 K": 19, "700 K": 56}, "D3(BJ)_dispersion's_part_of_PBE0's_value_kJ_per_mol": -13.9}, "saddle_in_PBE0-D3(BJ)": {"imaginary_wavenumber_cm⁻¹": 917, "breaking": [{"bond": "O–H", "length_Å": 1.201, "order": 0.42}, {"bond": "Sc–O", "length_Å": 2.078, "order": 0.45}], "forming": [{"bond": "O–H", "length_Å": 1.23, "order": 0.4}, {"bond": "Sc–O", "length_Å": 2.119, "order": 0.41}], "moving_hydrogen's_intrinsic_charge_e": 0.37, "centre's_intrinsic_charge_e": 1.41, "atoms_Å": "Sc 0.000 0.000 0.000; C -3.420 -2.154 0.341; C -3.108 -0.691 0.606; C -3.881 0.225 -0.326; O -1.740 -0.468 0.481; H -3.152 -2.414 -0.687; H -2.853 -2.795 1.017; H -4.484 -2.361 0.480; H -3.401 -0.460 1.641; H -3.640 1.269 -0.120; H -4.959 0.090 -0.207; H -3.618 0.012 -1.365; C 0.679 -3.048 2.058; C 1.319 -2.884 0.692; C 0.569 -3.648 -0.379; O 1.379 -1.520 0.326; H 0.667 -4.099 2.357; H -0.351 -2.683 2.038; H 1.226 -2.484 2.816; H 2.350 -3.260 0.736; H -0.469 -3.307 -0.429; H 0.562 -4.719 -0.164; H 1.034 -3.496 -1.354; C -1.279 1.672 -3.282; C 0.125 1.771 -2.712; C 0.525 3.213 -2.453; O 0.224 1.032 -1.536; H -1.546 0.629 -3.459; H -2.000 2.094 -2.578; H -1.360 2.214 -4.227; H 0.826 1.347 -3.446; H 0.502 3.799 -3.374; H -0.163 3.669 -1.737; H 1.533 3.259 -2.038; O 1.343 0.435 1.581; H 1.644 -0.646 1.150; H 2.056 1.071 1.598"}}, "rates": {"method": "Transition-state theory for this one path, with no tunnelling or recrossing, for a free precursor molecule in 100 Pa of the co-reactant. It's capped where the step or its reverse would outrun the collisions of hard spheres 5 Å across. Where the two bind by over about 90 kJ/mol, most of the precursor can be held as their complex, and reacts more slowly than this. It's the forward rate alone, in the high-pressure limit, so a small molecule at a reactor's pressure can be far slower, and a surface far faster. The rates aren't checked against measurements, and an error of 10 kJ/mol changes one 8-fold at 300 °C. The methods share their entropies, whose error can be tenfold too, and isn't in the spread.", "200 °C": "In every method it's at the cap that the reactants' meeting sets, 10^7.0 per s, so the energies don't limit it.", "300 °C": "In every method it's at the cap that the reactants' meeting sets, 10^6.9 per s, so the energies don't limit it.", "400 °C": {"log10_of_the_rate_per_s": {"ωB97M-V": 6.2, "PBE0-D3(BJ)": 6.5, "r²SCAN-D4": 6.7, "ωB97M(2)": 6.1, "CCSD(T)": 6.5}, "spread_across_methods_in_powers_of_ten": 0.6, "in_ωB97M-V": {"set_by": "the saddle", "ΔH_kJ_per_mol": -73, "log10_of_the_prefactor_of_exp(−ΔH/RT)_per_s": 0.5}}}, "species": [{"species": "Sc(OiPr)3", "name": "triisopropoxoscandium", "formula": "C9H21O3Sc", "spin": "singlet", "starts_relaxed": {"by the learned potential": 48, "by DFT, until clearly higher": 2}, "in_PBE0-D3(BJ)": {"bonds_to_the_centre": [{"ligand": "OiPr", "count": 3, "distances_Å": {"Sc–O": 1.87}, "bond_order": 0.9, "relaxed_force_constant_N_per_m": 340, "ligand's_intrinsic_charge_e": -0.47}], "angles_degrees": {"O–Sc–O": [119, 120, 121]}, "centre's_charge_e": {"intrinsic": 1.41, "Bader": 2.1}, "dipole_moment_D": 0.18, "highest_filled_level_eV": -7.13, "orbital_gap_eV": 5.83, "zero_point_energy_kJ_per_mol": 769.5, "entropy_at_298_K_J_per_mol_K": 619, "strongest_harmonic_infrared_bands_[cm⁻¹,km/mol]": [[595, 296], [1050, 462], [1209, 1289], [2978, 171], [3126, 231]], "atoms_Å": "Sc 0.000 0.000 0.000; C -3.253 1.506 1.886; C -3.020 0.167 1.208; C -3.168 -0.991 2.180; O -1.758 0.144 0.621; H -2.532 1.646 2.696; H -3.131 2.320 1.171; H -4.258 1.563 2.309; H -3.771 0.050 0.414; H -2.995 -1.940 1.671; H -4.168 -1.011 2.620; H -2.437 -0.898 2.987; C 1.083 -2.852 2.544; C 1.785 -2.411 1.271; C 1.912 -3.551 0.276; O 1.103 -1.346 0.689; H 1.625 -3.663 3.033; H 0.073 -3.199 2.313; H 1.004 -2.019 3.244; H 2.798 -2.071 1.533; H 0.920 -3.924 0.006; H 2.486 -4.379 0.697; H 2.411 -3.210 -0.632; C 1.025 1.473 -3.623; C 1.015 2.129 -2.253; C 0.081 3.326 -2.212; O 0.652 1.200 -1.283; H 1.698 0.613 -3.628; H 0.020 1.127 -3.879; H 1.354 2.174 -4.393; H 2.035 2.478 -2.034; H 0.378 4.083 -2.942; H -0.941 3.011 -2.435; H 0.089 3.783 -1.221"}}, {"species": "H2O", "name": "water", "formula": "H2O", "smiles": "O", "spin": "singlet"}, {"species": "Sc(OH)(OiPr)2", "name": "hydroxodiisopropoxoscandium", "formula": "C6H15O3Sc", "spin": "singlet", "starts_relaxed": {"by the learned potential": 40, "by DFT, until clearly higher": 3}, "in_PBE0-D3(BJ)": {"bonds_to_the_centre": [{"ligand": "OH", "count": 1, "distances_Å": {"Sc–O": 1.878}, "bond_order": 0.89, "relaxed_force_constant_N_per_m": 343, "ligand's_intrinsic_charge_e": -0.51}, {"ligand": "OiPr", "count": 2, "distances_Å": {"Sc–O": 1.868}, "bond_order": 0.9, "relaxed_force_constant_N_per_m": 339, "ligand's_intrinsic_charge_e": -0.46}], "angles_degrees": {"O–Sc–O": [118, 121]}, "centre's_charge_e": {"intrinsic": 1.43, "Bader": 2.12}, "dipole_moment_D": 0.18, "highest_filled_level_eV": -7.31, "orbital_gap_eV": 6.0, "zero_point_energy_kJ_per_mol": 545.4, "entropy_at_298_K_J_per_mol_K": 534, "strongest_harmonic_infrared_bands_[cm⁻¹,km/mol]": [[708, 334], [1051, 247], [1206, 512], [1239, 250], [4030, 168]], "atoms_Å": "Sc 0.000 0.000 0.000; O -0.880 1.359 -0.953; H -1.345 2.036 -1.429; C -0.882 -2.790 2.682; C -1.475 -2.591 1.298; C -1.227 -3.794 0.405; O -0.945 -1.446 0.710; H -1.073 -1.916 3.308; H -1.313 -3.665 3.174; H 0.199 -2.931 2.608; H -2.562 -2.458 1.402; H -1.673 -4.697 0.828; H -0.152 -3.961 0.294; H -1.655 -3.629 -0.584; C 3.504 -1.315 1.299; C 3.199 -0.003 0.597; C 3.593 1.194 1.444; O 1.846 0.067 0.275; H 4.569 -1.404 1.523; H 2.947 -1.375 2.237; H 3.211 -2.160 0.673; H 3.778 0.033 -0.338; H 4.662 1.183 1.667; H 3.045 1.181 2.390; H 3.357 2.123 0.923"}}, {"species": "iPrOH", "name": "isopropanol", "formula": "C3H8O", "smiles": "CC(C)O", "spin": "singlet"}], "run_times": ["search over shapes, conformers and spins, with the learned potential OrbMol-v2, 4 runs (3 to 34 atoms): 13 to 269 s each on 4 vCPUs (AMD EPYC).", "PBE0-D3(BJ) relaxations and vibrations, in the DFT code (34 atoms): 480 s on 16 vCPUs (AMD EPYC).", "single points in four functionals, with PBE0's charges and bond orders, in the DFT code, 2 runs (34 to 37 atoms): 255 to 297 s each on 16 vCPUs (AMD EPYC, Intel Xeon).", "PBE0-D3(BJ) relaxations and vibrations, in the DFT code, 2 runs (3 to 12 atoms): 7 to 21 s each on 4 vCPUs (AMD EPYC).", "single points in four functionals, with PBE0's charges and bond orders, in the DFT code, 2 runs (3 to 12 atoms): 13 to 40 s each on 4 vCPUs (AMD EPYC).", "PBE0-D3(BJ) relaxations and vibrations, in the DFT code (25 atoms): 554 s on 8 vCPUs (AMD EPYC).", "single points in four functionals, with PBE0's charges and bond orders, in the DFT code (25 atoms): 225 s on 8 vCPUs (AMD EPYC).", "CCSD(T) in a triple-zeta basis, and MP2 in a quadruple-zeta one, in the DFT code (34 atoms): 61 s on one H100.", "CCSD(T) in a triple-zeta basis, and MP2 in a quadruple-zeta one, in the DFT code (3 atoms): 3 s on 4 vCPUs (AMD EPYC).", "CCSD(T) in a triple-zeta basis, and MP2 in a quadruple-zeta one, in the DFT code, 2 runs (25 to 37 atoms): 29 to 94 s each on one H200.", "CCSD(T) in a triple-zeta basis, and MP2 in a quadruple-zeta one, in the DFT code (12 atoms): 17 s on 8 vCPUs (AMD EPYC).", "search for the saddle point, with the learned potential OrbMol-v2 (37 atoms): 1,174 s on 4 vCPUs (AMD EPYC).", "PBE0-D3(BJ) saddle search and vibrations, in the DFT code (37 atoms): 262 s on 16 vCPUs (AMD EPYC)."]}